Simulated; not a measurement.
{"formula": "Ba3Ag9In2", "space_group": "Immm", "property": "relaxed structure and formation energy", "method": {"name": "r²SCAN", "program": "dft", "known_error": "On alloys and other crystals with few anions or none in our tests, it missed measured formation enthalpies by 0.05 eV per atom and volumes by 1.5% on average. Its competing phases and elements may have used any of our builds. Put on one zero, their energies agreed within 0.13 meV per atom in nine of ten, but about one magnetic run in fifty ended in another state."}, "notes": ["A learned potential took the relaxation's first steps, and DFT finished it. No distortion of lower symmetry was looked for, except any that an order of spins or orbitals brings, so the crystal may be unstable against one.", "The hull is built from a list of measured and predicted phases of these elements, in the same method. Most of those were relaxed by a learned potential and then loosely by DFT, which in a few left the potential's cell as it was.", "In our tests the cohesive energies of 22 transition metals missed by 0.4 eV per atom on average, and a compound carries its elements' errors in proportion.", "The states at the Fermi level are averaged over about 0.1 eV.", "A label such as Ba1 counts that element's sites, in the structure's order.", "The formation energy is relative to bcc Ba, fcc Ag and tetragonal In.", "Our list of phases has no other structure of this formula, so none was compared."], "structure": {"cell": {"a": 4.876, "b": 9.845, "c": 14.606}, "sites": [["Ba", "2a", 0, 0, 0], ["Ba", "4i", 0, 0, 0.2927], ["Ag", "2d", 0.5, 0, 0.5], ["Ag", "8l", 0, 0.2862, 0.1323], ["Ag", "8l", 0, 0.3535, 0.3361], ["In", "4h", 0, 0.1897, 0.5]], "relaxed_in": "r²SCAN", "before_relaxation": {"source": "a calculated one from the Alexandria database", "space_group": "Immm", "cell": {"a": 4.865, "b": 10.189, "c": 14.655}, "sites": [["Ba", "2a", 0, 0, 0], ["Ba", "4i", 0, 0, 0.2961], ["Ag", "2d", 0.5, 0, 0.5], ["Ag", "8l", 0, 0.2853, 0.1317], ["Ag", "8l", 0, 0.3572, 0.3353], ["In", "4h", 0, 0.1961, 0.5]]}}, "values": {"formation_energy_eV_per_atom": -0.225, "energy_above_hull_meV_per_atom": 53, "cohesive_energy_eV_per_atom": 2.85, "band_gap_eV": 0.0, "states_at_fermi_level_per_eV_per_atom": 0.47, "unenhanced_sommerfeld_coefficient_mJ_per_K2_per_mol_of_atoms": 1.11, "density_g_per_cm3": 7.64, "volume_Å3_per_atom": 25.04, "magnetic_order": "none", "dimensions_of_bonding": 3, "is_polar": false, "nearest_neighbours_Å": {"Ag–Ag": 2.84, "Ag–In": 2.89, "Ba–Ag": 3.4}, "neighbours": {"Ba1": "12 Ag (4 at 3.42 and 8 at 3.71 Å) and 4 In at 3.91 Å", "Ba2": "14 Ag at 3.40 to 3.89 Å and 2 In at 3.56 Å", "Ag1": "4 Ag at 2.86 Å, 4 In at 3.07 Å and 4 Ba at 3.89 Å", "Ag2": "4 Ag (2 at 2.84, 1 at 2.86 and 1 at 3.05 Å), 2 In at 3.12 Å and 4 Ba (2 at 3.40, 1 at 3.42 and 1 at 3.66 Å)", "Ag3": "4 Ag (2 at 2.84, 1 at 2.88 and 1 at 3.05 Å), 1 In at 2.89 Å and 5 Ba (2 at 3.40, 1 at 3.54 and 2 at 3.71 Å)", "In": "8 Ag (2 at 2.89, 2 at 3.07 and 4 at 3.12 Å), 4 Ba (2 at 3.56 and 2 at 3.91 Å) and 1 In at 3.74 Å"}, "lowest_mixture_of_other_formulas": [{"formula": "BaAg5", "space_group": "P6/mmm", "share_of_atoms": 0.714, "formation_energy_eV_per_atom": -0.164, "structure_is_from": "the Materials Project"}, {"formula": "BaIn2", "space_group": "Imma", "share_of_atoms": 0.214, "formation_energy_eV_per_atom": -0.655, "structure_is_from": "the Materials Project"}, {"formula": "BaAg2", "space_group": "P6/mmm", "share_of_atoms": 0.071, "formation_energy_eV_per_atom": -0.291, "structure_is_from": "the Materials Project"}], "energy_above_that_mixture_meV_per_atom": 53}, "notes_on_the_results": {"notes": ["The BaAg₂ in the mixture lies 7 meV per atom below a measured form, which is in space group Imma (COD 2009180).", "The relaxed crystal is itself among the listed phases, one from Alexandria.", "No lower state came from starting with parallel spins."]}, "run_times": {"relaxation_and_ground_state": ["The learned potential PET-MAD, first guess at the structure, which DFT may not use (14 atoms): 15 s on 4 vCPUs (AMD EPYC).", "r²SCAN single point, 2 runs (14 atoms): 18 s (96 k-points, light settings) and 26 s (45 k-points, spin-polarised) on 4 vCPUs (Intel Xeon).", "r²SCAN single point, 3 runs (14 atoms): from 15 s (288 k-points) to 21 s (96 k-points, spin-polarised, light settings) on 16 vCPUs (Intel Xeon), summing to 53 s.", "r²SCAN relaxation (14 atoms, 135 k-points, 5 steps): 20 s on 16 vCPUs (Intel Xeon).", "r²SCAN single point with band energies (14 atoms, 135 k-points, bands at 148 k-points): 58 s on 16 vCPUs (Intel Xeon).", "Together these used 39 vCPU-minutes."]}}